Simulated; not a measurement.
{"series": "A molecule breaks one of a surface atom's bonds (the etchant: HCl; the proton's relay: none; the surface: Si(100)-(2×1), with one Cl on each dimer atom; the site: 1; the atom's end groups at first: Cl; the reacting element: C; the kind of bond: one to the solid; the earlier steps' gas: Cl₂)", "what_changes": "the number of earlier steps on that atom, and where an atom has unlike bonds the one that breaks", "about": "These values are gathered from the members' own records, and the series may have further members that aren't given here. A pair of members is compared in the methods that have both. The methods disagree on it if two put it in opposite orders, each by more than any stated margin, and it's otherwise too close to tell if one is within that margin. Signs are counted likewise. A percentage is null where the mean size is within the margin. Agreement between methods doesn't show that they're right.", "quantities": [{"quantity": "the barrier from the lowest earlier minimum on the surface to the saddle, in eV", "methods_and_checks": ["Plane-wave PAW DFT on slabs in VASP 6.6.1, with no zero-point terms. A learned potential proposed the structures, r²SCAN+rVV10 converged them, and any other method is a single point on those. Where 17 saddles from the same search were set against experiments, mostly for small molecules on silicon and metals, r²SCAN+rVV10's energy from the gas was off by 0.38 eV on average (70% of their mean size), and too low in 16. Against seven measured activation energies of eliminations from silanes, halodisilanes and germanes in the gas, r²SCAN+rVV10 with zero-point terms was off by 0.18 eV on average (8%), and missed our mark on the changes between like reactions (0.28 eV off, or about 100% of their mean size). On those molecules ωB97M-V (7%) and CCSD(T) (5%) met our marks. The highest step of one atom's removal didn't predict the measured activation energies of eight whole etches of Si and SiO₂, and missed our mark. Three of those, all by halogens or their atoms, had a stage for which no path to a stable product was found, and the other five were off by 0.8 eV on average (about 80%). These checks, and any counts of repeated searches, are from calculations in our DFT code, another code. The quickest 26 of 28 steps that were searched afresh in both codes had the same sort of outcome, though in one a search found only a part of the path. Their r²SCAN+rVV10 barriers and other energies differed by a mean 0.018 eV (under 2%), and by at most 0.05 eV but for two reaction energies (0.13 and 0.28 eV), whose searches probably found different products. The other 2 weren't compared. RPBE has no dispersion term, so can put a state that dispersion binds, as it does a large adsorbed molecule, far too high. The methods' agreement is therefore also counted without it. A value “on a cluster” is a hybrid's on the slab, corrected to the named method on a cluster that is cut from it, and so isn't independent of that hybrid's."], "members": [{"member": "0, (*Si)₂(*SiCl)CCl, bond to *Si (a back bond), with H going to the reacting atom", "note": "Its own record lists a doubt.", "r²SCAN+rVV10": 1.92, "HSE06-D3(BJ)": 1.99, "rev-vdW-DF2": 1.8, "RPBE": 2.43, "ωB97M-V on a cluster": 2.18}, {"member": "0, (*Si)₂(*SiCl)CCl, bond to *SiCl (a dimer bond), with H going to the reacting atom", "note": "A proton is held on the way by the surface's own Cl, so the surface helps this path as a base or a relay would. ", "r²SCAN+rVV10": 1.59, "HSE06-D3(BJ)": 1.63, "rev-vdW-DF2": 1.55, "RPBE": 2.2, "ωB97M-V on a cluster": 1.75}, {"member": "1, (*Si)₂CCl₂, bond to *Si (a back bond), with H going to the reacting atom", "note": "Its own record lists a doubt. Its layer is crowded, and the value includes that strain or its relief. DFT also followed a path whose top lies 0.24 eV lower. It was passed over for a side reaction or for its product, so there may be an easier way.", "r²SCAN+rVV10": 2.18, "CCSD(T) on a cluster": 2.53, "HSE06-D3(BJ)": 2.29, "rev-vdW-DF2": 2.04, "RPBE": 2.73, "ωB97M-V on a cluster": 2.46}], "agreement": {"margin": 0.03, "all methods but RPBE and ωB97M-V on a cluster and CCSD(T) on a cluster": {"on_each_member's_sign": {"agree": 3, "disagree": 0}, "on_each_pair's_order": {"agree": 3, "disagree": 0}}, "all methods": {"on_each_member's_sign": {"agree": 3, "disagree": 0}, "on_each_pair's_order": {"agree": 3, "disagree": 0}}, "HSE06-D3(BJ) against r²SCAN+rVV10": {"on_each_member's_sign": {"agree": 3, "disagree": 0}, "on_each_pair's_order": {"agree": 3, "disagree": 0}, "mean_difference": 0.0733, "mean_absolute_difference_as_percent_of_the_mean_size": 3.9, "mean_absolute_difference_in_changes_between_members_as_percent_of_their_mean_size": 11.9}, "rev-vdW-DF2 against r²SCAN+rVV10": {"on_each_member's_sign": {"agree": 3, "disagree": 0}, "on_each_pair's_order": {"agree": 3, "disagree": 0}, "mean_difference": -0.1, "mean_absolute_difference_as_percent_of_the_mean_size": 5.3, "mean_absolute_difference_in_changes_between_members_as_percent_of_their_mean_size": 16.9}, "RPBE against r²SCAN+rVV10": {"on_each_member's_sign": {"agree": 3, "disagree": 0}, "on_each_pair's_order": {"agree": 3, "disagree": 0}, "mean_difference": 0.557, "mean_absolute_difference_as_percent_of_the_mean_size": 29.3, "mean_absolute_difference_in_changes_between_members_as_percent_of_their_mean_size": 16.9}, "ωB97M-V on a cluster against r²SCAN+rVV10": {"on_each_member's_sign": {"agree": 3, "disagree": 0}, "on_each_pair's_order": {"agree": 3, "disagree": 0}, "mean_difference": 0.233, "mean_absolute_difference_as_percent_of_the_mean_size": 12.3, "mean_absolute_difference_in_changes_between_members_as_percent_of_their_mean_size": 20.3}}}, {"quantity": "the largest rise on the whole way from the reactants to the products, any desorption included, in eV", "methods_and_checks": ["Plane-wave PAW DFT on slabs in VASP 6.6.1, with no zero-point terms. A learned potential proposed the structures, r²SCAN+rVV10 converged them, and any other method is a single point on those. Where 17 saddles from the same search were set against experiments, mostly for small molecules on silicon and metals, r²SCAN+rVV10's energy from the gas was off by 0.38 eV on average (70% of their mean size), and too low in 16. Against seven measured activation energies of eliminations from silanes, halodisilanes and germanes in the gas, r²SCAN+rVV10 with zero-point terms was off by 0.18 eV on average (8%), and missed our mark on the changes between like reactions (0.28 eV off, or about 100% of their mean size). On those molecules ωB97M-V (7%) and CCSD(T) (5%) met our marks. The highest step of one atom's removal didn't predict the measured activation energies of eight whole etches of Si and SiO₂, and missed our mark. Three of those, all by halogens or their atoms, had a stage for which no path to a stable product was found, and the other five were off by 0.8 eV on average (about 80%). These checks, and any counts of repeated searches, are from calculations in our DFT code, another code. The quickest 26 of 28 steps that were searched afresh in both codes had the same sort of outcome, though in one a search found only a part of the path. Their r²SCAN+rVV10 barriers and other energies differed by a mean 0.018 eV (under 2%), and by at most 0.05 eV but for two reaction energies (0.13 and 0.28 eV), whose searches probably found different products. The other 2 weren't compared. RPBE has no dispersion term, so can put a state that dispersion binds, as it does a large adsorbed molecule, far too high. The methods' agreement is therefore also counted without it. A value “on a cluster” is a hybrid's on the slab, corrected to the named method on a cluster that is cut from it, and so isn't independent of that hybrid's."], "members": [{"member": "0, (*Si)₂(*SiCl)CCl, bond to *Si (a back bond), with H going to the reacting atom", "note": "Its own record lists a doubt.", "r²SCAN+rVV10": 1.92, "HSE06-D3(BJ)": 1.99, "rev-vdW-DF2": 1.8, "RPBE": 2.49, "ωB97M-V on a cluster": 2.18}, {"member": "0, (*Si)₂(*SiCl)CCl, bond to *SiCl (a dimer bond), with H going to the reacting atom", "note": "A proton is held on the way by the surface's own Cl, so the surface helps this path as a base or a relay would. ", "r²SCAN+rVV10": 1.59, "HSE06-D3(BJ)": 1.63, "rev-vdW-DF2": 1.55, "RPBE": 2.23, "ωB97M-V on a cluster": 1.75}, {"member": "1, (*Si)₂CCl₂, bond to *Si (a back bond), with H going to the reacting atom", "note": "Its own record lists a doubt. Its layer is crowded, and the value includes that strain or its relief.", "r²SCAN+rVV10": 2.18, "CCSD(T) on a cluster": 2.53, "HSE06-D3(BJ)": 2.29, "rev-vdW-DF2": 2.04, "RPBE": 2.8, "ωB97M-V on a cluster": 2.46}], "agreement": {"margin": 0.03, "all methods but RPBE and ωB97M-V on a cluster and CCSD(T) on a cluster": {"on_each_member's_sign": {"agree": 3, "disagree": 0}, "on_each_pair's_order": {"agree": 3, "disagree": 0}}, "all methods": {"on_each_member's_sign": {"agree": 3, "disagree": 0}, "on_each_pair's_order": {"agree": 3, "disagree": 0}}, "HSE06-D3(BJ) against r²SCAN+rVV10": {"on_each_member's_sign": {"agree": 3, "disagree": 0}, "on_each_pair's_order": {"agree": 3, "disagree": 0}, "mean_difference": 0.0733, "mean_absolute_difference_as_percent_of_the_mean_size": 3.9, "mean_absolute_difference_in_changes_between_members_as_percent_of_their_mean_size": 11.9}, "rev-vdW-DF2 against r²SCAN+rVV10": {"on_each_member's_sign": {"agree": 3, "disagree": 0}, "on_each_pair's_order": {"agree": 3, "disagree": 0}, "mean_difference": -0.1, "mean_absolute_difference_as_percent_of_the_mean_size": 5.3, "mean_absolute_difference_in_changes_between_members_as_percent_of_their_mean_size": 16.9}, "RPBE against r²SCAN+rVV10": {"on_each_member's_sign": {"agree": 3, "disagree": 0}, "on_each_pair's_order": {"agree": 3, "disagree": 0}, "mean_difference": 0.61, "mean_absolute_difference_as_percent_of_the_mean_size": 32.2, "mean_absolute_difference_in_changes_between_members_as_percent_of_their_mean_size": 11.9}, "ωB97M-V on a cluster against r²SCAN+rVV10": {"on_each_member's_sign": {"agree": 3, "disagree": 0}, "on_each_pair's_order": {"agree": 3, "disagree": 0}, "mean_difference": 0.233, "mean_absolute_difference_as_percent_of_the_mean_size": 12.3, "mean_absolute_difference_in_changes_between_members_as_percent_of_their_mean_size": 20.3}}}, {"quantity": "the saddle's energy from the gas, in eV", "methods_and_checks": ["Plane-wave PAW DFT on slabs in VASP 6.6.1, with no zero-point terms. A learned potential proposed the structures, r²SCAN+rVV10 converged them, and any other method is a single point on those. Where 17 saddles from the same search were set against experiments, mostly for small molecules on silicon and metals, r²SCAN+rVV10's energy from the gas was off by 0.38 eV on average (70% of their mean size), and too low in 16. Against seven measured activation energies of eliminations from silanes, halodisilanes and germanes in the gas, r²SCAN+rVV10 with zero-point terms was off by 0.18 eV on average (8%), and missed our mark on the changes between like reactions (0.28 eV off, or about 100% of their mean size). On those molecules ωB97M-V (7%) and CCSD(T) (5%) met our marks. The highest step of one atom's removal didn't predict the measured activation energies of eight whole etches of Si and SiO₂, and missed our mark. Three of those, all by halogens or their atoms, had a stage for which no path to a stable product was found, and the other five were off by 0.8 eV on average (about 80%). These checks, and any counts of repeated searches, are from calculations in our DFT code, another code. The quickest 26 of 28 steps that were searched afresh in both codes had the same sort of outcome, though in one a search found only a part of the path. Their r²SCAN+rVV10 barriers and other energies differed by a mean 0.018 eV (under 2%), and by at most 0.05 eV but for two reaction energies (0.13 and 0.28 eV), whose searches probably found different products. The other 2 weren't compared. RPBE has no dispersion term, so can put a state that dispersion binds, as it does a large adsorbed molecule, far too high. The methods' agreement is therefore also counted without it. A value “on a cluster” is a hybrid's on the slab, corrected to the named method on a cluster that is cut from it, and so isn't independent of that hybrid's."], "members": [{"member": "0, (*Si)₂(*SiCl)CCl, bond to *Si (a back bond), with H going to the reacting atom", "note": "Its own record lists a doubt.", "r²SCAN+rVV10": 1.75, "HSE06-D3(BJ)": 1.81, "rev-vdW-DF2": 1.64, "RPBE": 2.49, "ωB97M-V on a cluster": 2.02}, {"member": "0, (*Si)₂(*SiCl)CCl, bond to *SiCl (a dimer bond), with H going to the reacting atom", "note": "A proton is held on the way by the surface's own Cl, so the surface helps this path as a base or a relay would. ", "r²SCAN+rVV10": 1.43, "HSE06-D3(BJ)": 1.47, "rev-vdW-DF2": 1.41, "RPBE": 2.23, "ωB97M-V on a cluster": 1.61}, {"member": "1, (*Si)₂CCl₂, bond to *Si (a back bond), with H going to the reacting atom", "note": "Its own record lists a doubt. Its layer is crowded, and the value includes that strain or its relief.", "r²SCAN+rVV10": 2.02, "CCSD(T) on a cluster": 2.38, "HSE06-D3(BJ)": 2.12, "rev-vdW-DF2": 1.89, "RPBE": 2.8, "ωB97M-V on a cluster": 2.3}], "agreement": {"margin": 0.03, "all methods but RPBE and ωB97M-V on a cluster and CCSD(T) on a cluster": {"on_each_member's_sign": {"agree": 3, "disagree": 0}, "on_each_pair's_order": {"agree": 3, "disagree": 0}}, "all methods": {"on_each_member's_sign": {"agree": 3, "disagree": 0}, "on_each_pair's_order": {"agree": 3, "disagree": 0}}, "HSE06-D3(BJ) against r²SCAN+rVV10": {"on_each_member's_sign": {"agree": 3, "disagree": 0}, "on_each_pair's_order": {"agree": 3, "disagree": 0}, "mean_difference": 0.0667, "mean_absolute_difference_as_percent_of_the_mean_size": 3.8, "mean_absolute_difference_in_changes_between_members_as_percent_of_their_mean_size": 10.2}, "rev-vdW-DF2 against r²SCAN+rVV10": {"on_each_member's_sign": {"agree": 3, "disagree": 0}, "on_each_pair's_order": {"agree": 3, "disagree": 0}, "mean_difference": -0.0867, "mean_absolute_difference_as_percent_of_the_mean_size": 5.0, "mean_absolute_difference_in_changes_between_members_as_percent_of_their_mean_size": 18.6}, "RPBE against r²SCAN+rVV10": {"on_each_member's_sign": {"agree": 3, "disagree": 0}, "on_each_pair's_order": {"agree": 3, "disagree": 0}, "mean_difference": 0.773, "mean_absolute_difference_as_percent_of_the_mean_size": 44.6, "mean_absolute_difference_in_changes_between_members_as_percent_of_their_mean_size": 10.2}, "ωB97M-V on a cluster against r²SCAN+rVV10": {"on_each_member's_sign": {"agree": 3, "disagree": 0}, "on_each_pair's_order": {"agree": 3, "disagree": 0}, "mean_difference": 0.243, "mean_absolute_difference_as_percent_of_the_mean_size": 14.0, "mean_absolute_difference_in_changes_between_members_as_percent_of_their_mean_size": 16.9}}}, {"quantity": "the adsorption energy, in eV", "methods_and_checks": ["Plane-wave PAW DFT on slabs in VASP 6.6.1, with no zero-point terms. A learned potential proposed the structures, r²SCAN+rVV10 converged them, and any other method is a single point on those. Where 17 saddles from the same search were set against experiments, mostly for small molecules on silicon and metals, r²SCAN+rVV10's energy from the gas was off by 0.38 eV on average (70% of their mean size), and too low in 16. Against seven measured activation energies of eliminations from silanes, halodisilanes and germanes in the gas, r²SCAN+rVV10 with zero-point terms was off by 0.18 eV on average (8%), and missed our mark on the changes between like reactions (0.28 eV off, or about 100% of their mean size). On those molecules ωB97M-V (7%) and CCSD(T) (5%) met our marks. The highest step of one atom's removal didn't predict the measured activation energies of eight whole etches of Si and SiO₂, and missed our mark. Three of those, all by halogens or their atoms, had a stage for which no path to a stable product was found, and the other five were off by 0.8 eV on average (about 80%). These checks, and any counts of repeated searches, are from calculations in our DFT code, another code. The quickest 26 of 28 steps that were searched afresh in both codes had the same sort of outcome, though in one a search found only a part of the path. Their r²SCAN+rVV10 barriers and other energies differed by a mean 0.018 eV (under 2%), and by at most 0.05 eV but for two reaction energies (0.13 and 0.28 eV), whose searches probably found different products. The other 2 weren't compared. RPBE has no dispersion term, so can put a state that dispersion binds, as it does a large adsorbed molecule, far too high. The methods' agreement is therefore also counted without it. A value “on a cluster” is a hybrid's on the slab, corrected to the named method on a cluster that is cut from it, and so isn't independent of that hybrid's."], "members": [{"member": "0, (*Si)₂(*SiCl)CCl, bond to *Si (a back bond), with H going to the reacting atom", "note": "Its own record lists a doubt.", "r²SCAN+rVV10": -0.17, "HSE06-D3(BJ)": -0.17, "rev-vdW-DF2": -0.16, "RPBE": 0.06, "ωB97M-V on a cluster": -0.16}, {"member": "0, (*Si)₂(*SiCl)CCl, bond to *SiCl (a dimer bond), with H going to the reacting atom", "r²SCAN+rVV10": -0.16, "HSE06-D3(BJ)": -0.16, "rev-vdW-DF2": -0.15, "RPBE": 0.03, "ωB97M-V on a cluster": -0.15}, {"member": "1, (*Si)₂CCl₂, bond to *Si (a back bond), with H going to the reacting atom", "note": "Its own record lists a doubt. Its layer is crowded, and the value includes that strain or its relief.", "r²SCAN+rVV10": -0.16, "CCSD(T) on a cluster": -0.15, "HSE06-D3(BJ)": -0.17, "rev-vdW-DF2": -0.15, "RPBE": 0.07, "ωB97M-V on a cluster": -0.15}], "agreement": {"margin": 0.03, "all methods but RPBE and ωB97M-V on a cluster and CCSD(T) on a cluster": {"on_each_member's_sign": {"agree": 3, "disagree": 0}, "on_each_pair's_order": {"agree": 0, "disagree": 0, "too_close_to_tell": 3}}, "all methods": {"on_each_member's_sign": {"agree": 0, "disagree": 2, "too_close_to_tell": 1}, "on_each_pair's_order": {"agree": 0, "disagree": 0, "too_close_to_tell": 3}}, "HSE06-D3(BJ) against r²SCAN+rVV10": {"on_each_member's_sign": {"agree": 3, "disagree": 0}, "on_each_pair's_order": {"agree": 0, "disagree": 0, "too_close_to_tell": 3}, "mean_difference": -0.00333, "mean_absolute_difference_as_percent_of_the_mean_size": 2.0, "mean_absolute_difference_in_changes_between_members_as_percent_of_their_mean_size": null}, "rev-vdW-DF2 against r²SCAN+rVV10": {"on_each_member's_sign": {"agree": 3, "disagree": 0}, "on_each_pair's_order": {"agree": 0, "disagree": 0, "too_close_to_tell": 3}, "mean_difference": 0.01, "mean_absolute_difference_as_percent_of_the_mean_size": 6.1, "mean_absolute_difference_in_changes_between_members_as_percent_of_their_mean_size": null}, "RPBE against r²SCAN+rVV10": {"on_each_member's_sign": {"agree": 0, "disagree": 2, "too_close_to_tell": 1}, "on_each_pair's_order": {"agree": 0, "disagree": 0, "too_close_to_tell": 3}, "mean_difference": 0.217, "mean_absolute_difference_as_percent_of_the_mean_size": 132.7, "mean_absolute_difference_in_changes_between_members_as_percent_of_their_mean_size": null}, "ωB97M-V on a cluster against r²SCAN+rVV10": {"on_each_member's_sign": {"agree": 3, "disagree": 0}, "on_each_pair's_order": {"agree": 0, "disagree": 0, "too_close_to_tell": 3}, "mean_difference": 0.01, "mean_absolute_difference_as_percent_of_the_mean_size": 6.1, "mean_absolute_difference_in_changes_between_members_as_percent_of_their_mean_size": null}}}, {"quantity": "the reaction energy, in eV", "methods_and_checks": ["Plane-wave PAW DFT on slabs in VASP 6.6.1, with no zero-point terms. A learned potential proposed the structures, r²SCAN+rVV10 converged them, and any other method is a single point on those. Where 17 saddles from the same search were set against experiments, mostly for small molecules on silicon and metals, r²SCAN+rVV10's energy from the gas was off by 0.38 eV on average (70% of their mean size), and too low in 16. Against seven measured activation energies of eliminations from silanes, halodisilanes and germanes in the gas, r²SCAN+rVV10 with zero-point terms was off by 0.18 eV on average (8%), and missed our mark on the changes between like reactions (0.28 eV off, or about 100% of their mean size). On those molecules ωB97M-V (7%) and CCSD(T) (5%) met our marks. The highest step of one atom's removal didn't predict the measured activation energies of eight whole etches of Si and SiO₂, and missed our mark. Three of those, all by halogens or their atoms, had a stage for which no path to a stable product was found, and the other five were off by 0.8 eV on average (about 80%). These checks, and any counts of repeated searches, are from calculations in our DFT code, another code. The quickest 26 of 28 steps that were searched afresh in both codes had the same sort of outcome, though in one a search found only a part of the path. Their r²SCAN+rVV10 barriers and other energies differed by a mean 0.018 eV (under 2%), and by at most 0.05 eV but for two reaction energies (0.13 and 0.28 eV), whose searches probably found different products. The other 2 weren't compared. RPBE has no dispersion term, so can put a state that dispersion binds, as it does a large adsorbed molecule, far too high. The methods' agreement is therefore also counted without it. A value “on a cluster” is a hybrid's on the slab, corrected to the named method on a cluster that is cut from it, and so isn't independent of that hybrid's."], "members": [{"member": "0, (*Si)₂(*SiCl)CCl, bond to *Si (a back bond), with H going to the reacting atom", "note": "Its own record lists a doubt.", "r²SCAN+rVV10": -0.24, "HSE06-D3(BJ)": -0.28, "rev-vdW-DF2": -0.16, "RPBE": 0.66, "ωB97M-V on a cluster": -0.28}, {"member": "0, (*Si)₂(*SiCl)CCl, bond to *SiCl (a dimer bond), with H going to the reacting atom", "r²SCAN+rVV10": -1.41, "HSE06-D3(BJ)": -1.43, "rev-vdW-DF2": -1.26, "RPBE": -0.4, "ωB97M-V on a cluster": -1.41}, {"member": "1, (*Si)₂CCl₂, bond to *Si (a back bond), with H going to the reacting atom", "note": "Its own record lists a doubt. Its layer is crowded, and the value includes that strain or its relief.", "r²SCAN+rVV10": -0.62, "CCSD(T) on a cluster": -0.58, "HSE06-D3(BJ)": -0.68, "rev-vdW-DF2": -0.44, "RPBE": 0.32, "ωB97M-V on a cluster": -0.68}], "agreement": {"margin": 0.03, "all methods but RPBE and ωB97M-V on a cluster and CCSD(T) on a cluster": {"on_each_member's_sign": {"agree": 3, "disagree": 0}, "on_each_pair's_order": {"agree": 3, "disagree": 0}}, "all methods": {"on_each_member's_sign": {"agree": 1, "disagree": 2}, "on_each_pair's_order": {"agree": 3, "disagree": 0}}, "HSE06-D3(BJ) against r²SCAN+rVV10": {"on_each_member's_sign": {"agree": 3, "disagree": 0}, "on_each_pair's_order": {"agree": 3, "disagree": 0}, "mean_difference": -0.04, "mean_absolute_difference_as_percent_of_the_mean_size": 5.3, "mean_absolute_difference_in_changes_between_members_as_percent_of_their_mean_size": 3.4}, "rev-vdW-DF2 against r²SCAN+rVV10": {"on_each_member's_sign": {"agree": 3, "disagree": 0}, "on_each_pair's_order": {"agree": 3, "disagree": 0}, "mean_difference": 0.137, "mean_absolute_difference_as_percent_of_the_mean_size": 18.1, "mean_absolute_difference_in_changes_between_members_as_percent_of_their_mean_size": 8.5}, "RPBE against r²SCAN+rVV10": {"on_each_member's_sign": {"agree": 1, "disagree": 2}, "on_each_pair's_order": {"agree": 3, "disagree": 0}, "mean_difference": 0.95, "mean_absolute_difference_as_percent_of_the_mean_size": 125.6, "mean_absolute_difference_in_changes_between_members_as_percent_of_their_mean_size": 9.4}, "ωB97M-V on a cluster against r²SCAN+rVV10": {"on_each_member's_sign": {"agree": 3, "disagree": 0}, "on_each_pair's_order": {"agree": 3, "disagree": 0}, "mean_difference": -0.0333, "mean_absolute_difference_as_percent_of_the_mean_size": 4.4, "mean_absolute_difference_in_changes_between_members_as_percent_of_their_mean_size": 5.1}}}]}